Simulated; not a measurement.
{"formula": "MnHfV2O6", "space_group": "P1", "property": "band gap and magnetic moments under pressure", "method": {"name": "r²SCAN+U (U = 1.7 eV on Mn and 1 eV on V), from cells of slightly less and more volume with the shape and atoms relaxed, at 0 K", "program": "dft", "known_error": "In our tests of r²SCAN on nine mostly stiff crystals without moments, the gap's dE/d ln V was on average 1.0 eV from the measured one and its dE/dP 7 meV per GPa, though a soft crystal's error per GPa can be many times that, and those tests say nothing of a magnet's slopes."}, "notes": ["The slopes leave out spin–orbit coupling, which can change them.", "The remaining notes are on the crystal's structure and ground state.", "In our tests on oxides, the gap in r²SCAN with a U missed measured ones by 0.5 eV on average, and was about as often too wide as too narrow.", "r²SCAN+U can choose the wrong magnetic order, or give one to a crystal that really has none."], "values": {"gap_slope_with_pressure_meV_per_GPa": -10.2, "gap_slope_with_log_volume_eV": 1.91, "least_direct_gap_slope_with_log_volume_eV": 1.9, "log_moment_slope_with_log_volume": 0.19, "hydrostatic_bulk_modulus_GPa": 187}, "structure": {"cell": {"a": 5.21, "b": 5.227, "c": 5.527, "alpha": 89.37, "beta": 117.92, "gamma": 119.78}, "sites": [["Mn", "1a", 0, 0, 0], ["Hf", "1a", 0.9949, 0.4933, 0.4792], ["V", "1a", 0.5768, 0.2874, 0.859], ["V", "1a", 0.5778, 0.7906, 0.3597], ["O", "1a", 0.0712, 0.4104, 0.1486], ["O", "1a", 0.0904, 0.18, 0.646], ["O", "1a", 0.4666, 0.8913, 0.6401], ["O", "1a", 0.495, 0.0734, 0.1541], ["O", "1a", 0.7406, 0.6648, 0.1589], ["O", "1a", 0.742, 0.5577, 0.6405]], "relaxed_in": "r²SCAN+U (U = 1.7 eV on Mn and 1 eV on V)", "starting_structure": "a calculated one from the Alexandria database"}, "ground_state": {"method": "r²SCAN+U", "program": "dft", "energy_above_hull_meV_per_atom": 80, "band_gap_eV": 1.13, "band_gap_with_spin_orbit_eV": 1.13, "magnetic_order": "ferrimagnetic"}, "notes_on_the_results": {"notes": ["With 2% less and more volume (steps of 0.02 in ln V), and the shape and atoms relaxed, in the same magnetic order, the pressure changes by +3.90 and −3.59 GPa, which is a bulk modulus of 187 GPa. Each 1% of volume changes a by 0.27%, b by 0.27% and c by 0.40%, and the angles too.", "The r²SCAN+U gap changes by −39 meV when squeezed and by +37 meV when stretched, so dE/d ln V is 1.91 eV and dE/dP is −10.2 meV per GPa.", "The least direct gap changes by −38 meV when squeezed and by +38 meV when stretched, so its dE/d ln V is 1.90 eV and its dE/dP is −10.2 meV per GPa.", "The integral of the spin density's size, which is 0.89 μB per atom, changes by −0.37% when squeezed and by +0.37% when stretched, so d ln m/d ln V is 0.19. The net moment doesn't change."]}, "run_times": {"this_property": ["r²SCAN+U relaxation in a fixed cell, 9 runs (10 atoms, 7×7×7 k-mesh, spin-polarised): from 38 s (1 step) to 4.1 min (5 steps) on 16 vCPUs, summing to 16 min.", "r²SCAN+U single point with band energies, 3 runs (10 atoms, 7×7×7 k-mesh, spin-polarised): from 26 s to 38 s (both of those: bands at 130 k-points) on 16 vCPUs (AMD EPYC), summing to 95 s.", "Together these used 4.7 vCPU-hours."]}}